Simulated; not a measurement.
{"property": "segregation of a dopant, solute or vacancy to a planar fault", "host": "Pt", "host_structure": "fcc", "fault": "intrinsic stacking fault on (1 1 1)", "guest": "Os on a site of Pt", "series": ["Guests on sites of Pt at the intrinsic stacking fault on (1 1 1) in fcc Pt"], "definition": "A segregation energy is that of the cell with the guest at a site, less that with it at the reference, 12.6 Å from the fault's middle. A negative one means that the fault binds the guest.", "method": "r²SCAN, with plane waves and PAW, in a fixed periodic cell of 132 sites, in which the faults lie 25 Å apart and the guest 9.7 Å from its images. The learned potential PET-MAD, which knows no charge, relaxed 15 starts, with the guest or its neighbours pushed off each site. r²SCAN relaxed every atom, from each ideal site, keeping each start's symmetry. The plane waves faded out smoothly about a cutoff of 570 eV, with Gaussian smearing of 0.2 eV, and energies are taken to zero width. It was relaxed on 4×4×1 k-points, and its energy is on 7×7×2. The DFT code's search for lower electronic states ran on each final structure, on the coarser mesh, and included magnetic ones. PBEsol and RPBE repeated the main sites as single points on r²SCAN's structures, at 330 and 330 eV. The structures were scaled by 0.994 for PBEsol and 1.013 for RPBE, which brings the pure host to that functional's own volume. There is no spin–orbit coupling, and no vibration or temperature. Neighbours are listed out to 3.40 Å, or to 1.22 times the nearest one's distance if that is more.", "known_errors": "No segregation energy has been checked directly. The changes that they imply in an intrinsic fault's energy missed their check against four measured alloys of Cu and Ag, with 5 to 10% of solute: all fell, as measured, but the median error was 75% (8 mJ/m²), and the three of Cu fell too far. Wider or longer cells, or denser k-meshes, moved the energies of ten substitutional solutes in nonmagnetic elemental metals by 0.005 eV (5%) on average, and at most by 0.02. Larger cells weren't tried in compounds. A search with three times the starts and no symmetry changed one of 13 cases drawn at random, none of them an interstitial, by over 0.01 eV. That was Ni in TiN, by 0.06, which can leave its site in several directions. A metal's expansion is an estimate, corrected by the finer mesh's stress and a guessed stiffness, and can differ by 0.05 Å from its relaxed structure's.", "segregation_energy_on_the_site_nearest_the_fault's_middle_eV": {"r2SCAN": 0.009, "PBEsol": -0.004, "RPBE": 0.004}, "agreement": "Every method is within 0.01 of zero.", "lowest_site_near_the_fault": {"height_ang": -5.73, "segregation_energy_eV": {"r2SCAN": -0.028, "PBEsol": -0.028, "RPBE": -0.028}}, "sites": [{"height_ang": -1.17, "segregation_energy_eV": {"r2SCAN": 0.009, "PBEsol": -0.004, "RPBE": 0.004}, "r2SCAN": {"without_the_guest": {"stacking": "hexagonal", "neighbours_ang": "6 Pt at 2.787, 3 Pt at 2.806, 3 Pt at 2.832", "bader_charge_e": -0.01}, "neighbours_ang": "9 Pt at 2.754, 3 Pt at 2.780", "move_off_the_site_ang": 0.0, "bader_charge_e": 0.51, "segregation_on_the_coarser_mesh_eV": 0.026}}, {"height_ang": -3.46, "segregation_energy_eV": {"r2SCAN": 0.018, "PBEsol": 0.009, "RPBE": 0.011}, "r2SCAN": {"without_the_guest": {"stacking": "cubic", "neighbours_ang": "3 Pt at 2.781, 6 Pt at 2.787, 3 Pt at 2.806", "bader_charge_e": 0.01}, "neighbours_ang": "3 Pt at 2.740, 9 Pt at 2.755", "move_off_the_site_ang": 0.02, "bader_charge_e": 0.53, "segregation_on_the_coarser_mesh_eV": 0.009}}, {"height_ang": -5.73, "segregation_energy_eV": {"r2SCAN": -0.028, "PBEsol": -0.028, "RPBE": -0.028}, "r2SCAN": {"without_the_guest": {"stacking": "cubic", "neighbours_ang": "6 Pt at 2.783, 6 Pt at 2.787", "bader_charge_e": 0.0}, "neighbours_ang": "3 Pt at 2.734, 3 Pt at 2.746, 6 Pt at 2.754", "move_off_the_site_ang": 0.01, "bader_charge_e": 0.54, "segregation_on_the_coarser_mesh_eV": -0.041}}, {"height_ang": -10.28, "segregation_energy_eV": {"r2SCAN": 0.008}, "r2SCAN": {"without_the_guest": {"stacking": "cubic", "neighbours_ang": "12 Pt at 2.787", "bader_charge_e": 0.0}, "neighbours_ang": "6 Pt at 2.742, 6 Pt at 2.754", "move_off_the_site_ang": 0.0, "bader_charge_e": 0.53, "segregation_on_the_coarser_mesh_eV": 0.016}}, {"height_ang": -12.56, "role": "the reference", "stands_at_eV": 0.0, "r2SCAN": {"without_the_guest": {"stacking": "cubic", "neighbours_ang": "12 Pt at 2.787", "bader_charge_e": 0.0}, "neighbours_ang": "6 Pt at 2.743, 6 Pt at 2.754", "move_off_the_site_ang": 0.0, "bader_charge_e": 0.53}}], "change_in_the_fault's_energy_for_each_percent_of_those_sites_mJ_per_m2": {"about": "It's an estimate for dilute guests spread at random, with no segregation. One part sums the energies on the 6 atomic planes of Pt nearest the fault, and is uncertain by about 1.1, from the reference alone. The other is from the fault's own stress, as each per cent changes the lattice by −0.032%, taken as alike along all axes.", "r2SCAN": -1.4, "its_parts": {"from_the_sites": 0.0, "from_the_lattice": -1.3}}, "relaxation_volume_at_the_reference_from_the_cell's_pressure_r2SCAN_ang3": -1.5, "clean_fault_r2SCAN": {"energy_mJ_per_m2": 336, "expansion_along_the_normal_ang": 0.08, "volume_for_each_site_ang3": 15.36}, "perfect_crystal_r2SCAN": {"space_group": "Fm-3m (225)", "unstrained_cell_to_which_the_indices_refer": {"a_ang": 3.942, "b_ang": 3.942, "c_ang": 3.942, "alpha": 90.0, "beta": 90.0, "gamma": 90.0}, "bulk_modulus_at_fixed_shape_and_sites_GPa": 271}, "structures_r2SCAN": {"about": "The atoms are those nearest the guest, in Å from it, with z along the fault's normal.", "cell_ang": [[8.361, -4.827, 0.0], [0.0, 9.655, 0.0], [0.0, 0.0, 25.116]], "at_a_height_of_-1.17_ang": ["Os 0.000 0.000 0.000", "Pt 1.373 0.793 -2.250", "Pt 0.000 -1.585 -2.250", "Pt -1.373 0.793 -2.250", "Pt 1.372 2.388 -0.001", "Pt 2.755 -0.006 -0.001", "Pt -1.382 -2.382 -0.001", "Pt 1.382 -2.382 -0.001", "Pt -2.755 -0.006 -0.001", "Pt -1.372 2.388 -0.001", "Pt 1.376 0.795 2.282", "Pt 0.000 -1.589 2.282", "Pt -1.376 0.795 2.282", "Pt -2.809 -1.622 -2.302", "Pt 2.809 -1.622 -2.302", "Pt 0.000 3.243 -2.302", "Pt -2.802 -1.618 2.330", "Pt 2.802 -1.618 2.330", "Pt 0.000 3.236 2.330", "Pt 0.000 0.000 4.616", "Pt 4.174 2.410 -0.004", "Pt 0.000 -4.820 -0.004", "Pt -4.174 2.410 -0.004", "Pt -1.397 -0.806 -4.545", "Pt 0.000 1.613 -4.545", "Pt 1.397 -0.806 -4.545", "Pt 2.771 3.216 -2.297", "Pt 4.171 0.792 -2.297", "Pt -1.400 -4.008 -2.297", "Pt 1.400 -4.008 -2.297"], "at_the_reference": ["Os 0.000 0.000 0.000", "Pt 1.373 0.793 -2.239", "Pt -1.373 -0.793 2.239", "Pt 1.373 -0.793 2.239", "Pt 0.000 -1.585 -2.239", "Pt 0.000 1.585 2.239", "Pt -1.373 0.793 -2.239", "Pt 1.377 2.385 0.000", "Pt 2.754 0.000 0.000", "Pt -1.377 -2.385 0.000", "Pt 1.377 -2.385 0.000", "Pt -2.754 0.000 0.000", "Pt -1.377 2.385 0.000", "Pt 2.809 1.622 2.282", "Pt -2.809 -1.622 -2.282", "Pt 0.000 -3.244 2.282", "Pt 2.809 -1.622 -2.282", "Pt -2.809 1.622 2.282", "Pt 0.000 3.244 -2.282", "Pt -4.169 -0.792 2.271", "Pt 2.770 3.215 -2.271", "Pt -2.770 -3.215 2.271", "Pt 4.169 0.792 -2.271", "Pt -1.399 -4.006 -2.271", "Pt 2.770 -3.215 2.271", "Pt 1.399 -4.006 -2.271", "Pt 4.169 -0.792 2.271", "Pt -4.169 0.792 -2.271", "Pt -1.399 4.006 2.271", "Pt -2.770 3.215 -2.271"]}, "run_times": ["r²SCAN relaxation of the perfect crystal, in the DFT code (1 atoms): 16 s on 8 vCPUs (AMD EPYC).", "r²SCAN relaxation of a fault, with single points of it and of the perfect crystal, in the DFT code (11 atoms): 445 s on 16 vCPUs (AMD EPYC).", "a search of a guest's sites and forms on the learned potential PET-MAD (132 atoms): 71 s on 16 vCPUs (AMD EPYC).", "r²SCAN runs of the wide cell without a guest, in the DFT code, 2 runs (132 atoms): 62 to 540 s each on 16 vCPUs (AMD EPYC).", "r²SCAN relaxation and single point of a guest at one site, in the DFT code, 5 runs (132 atoms): 2,460 to 5,053 s each on 16 vCPUs (AMD EPYC, AMD EPYC 9755).", "PBEsol search for the perfect crystal's volume, in the DFT code (1 atoms): 5 s on 8 vCPUs (AMD EPYC).", "PBEsol single points on r²SCAN's structures, in the DFT code, 4 runs (132 atoms): 635 to 944 s each on 16 vCPUs (AMD EPYC, AMD EPYC 9755, Intel Xeon).", "RPBE search for the perfect crystal's volume, in the DFT code (1 atoms): 5 s on 8 vCPUs (AMD EPYC).", "RPBE single points on r²SCAN's structures, in the DFT code, 4 runs (132 atoms): 868 to 3,234 s each on 16 vCPUs (Intel Xeon, Intel Xeon 6975P-C)."]}